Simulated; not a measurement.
{"formula": "La6Co3Ag", "space_group": "P2_1/m", "property": "electric field gradients and quadrupole couplings", "method": {"name": "r²SCAN", "program": "dft", "known_error": "In our tests on 74 crystals, 83 quadrupole couplings of various elements lay typically 10% from the measured ones, and within 25% four times in five, though small ones can be far off."}, "notes": ["The gradients are for atoms at rest. Vzz is the tensor's principal value of largest size. A coupling is the size of eQVzz/h, for the isotope's tabulated quadrupole moment Q (Stone, IAEA, INDC(NDS)-0833, 2021). A site's number counts its element's sites in the structure's order.", "The remaining notes are on the crystal's structure and ground state.", "r²SCAN puts the magnetic metals Cr, Fe and Co too low in energy beside many of their compounds, so one that has been made can seem unstable, most of all where that element is among its competing phases."], "caution": "Some of these results are doubtful; see the notes after them.", "values": {"sites": {"La1": {"Vzz_1e21_V_per_m2": 4.74, "asymmetry": 0.07, "isotope": "139La", "quadrupole_coupling_size_MHz": 23.6, "highest_NQR_line_MHz": 5.06}, "La2": {"Vzz_1e21_V_per_m2": 2.59, "asymmetry": 0.6, "isotope": "139La", "quadrupole_coupling_size_MHz": 12.9, "highest_NQR_line_MHz": 2.66}, "La3": {"Vzz_1e21_V_per_m2": 3.3, "asymmetry": 0.14, "isotope": "139La", "quadrupole_coupling_size_MHz": 16.4, "highest_NQR_line_MHz": 3.52}, "La4": {"Vzz_1e21_V_per_m2": -11.0, "asymmetry": 0.39, "isotope": "139La", "quadrupole_coupling_size_MHz": 54.6, "highest_NQR_line_MHz": 11.5}, "La5": {"Vzz_1e21_V_per_m2": -2.78, "asymmetry": 0.75, "isotope": "139La", "quadrupole_coupling_size_MHz": 13.8, "highest_NQR_line_MHz": 2.79}, "La6": {"Vzz_1e21_V_per_m2": -5.96, "asymmetry": 0.49, "isotope": "139La", "quadrupole_coupling_size_MHz": 29.7, "highest_NQR_line_MHz": 6.21}, "Co1": {"Vzz_1e21_V_per_m2": -6.47, "asymmetry": 0.55, "Vzz_axis": "towards a neighbouring La", "isotope": "59Co", "quadrupole_coupling_size_MHz": 65.8, "highest_NQR_line_MHz": 13.6}, "Co2": {"Vzz_1e21_V_per_m2": -6.77, "asymmetry": 0.59, "Vzz_axis": "at 90° to its shortest bond (to La)", "isotope": "59Co", "quadrupole_coupling_size_MHz": 68.7, "highest_NQR_line_MHz": 14.2}, "Co3": {"Vzz_1e21_V_per_m2": -6.84, "asymmetry": 0.45, "Vzz_axis": "at 89° to its shortest bond (to La)", "isotope": "59Co", "quadrupole_coupling_size_MHz": 69.5, "highest_NQR_line_MHz": 14.6}, "Ag": {"Vzz_1e21_V_per_m2": 2.19, "asymmetry": 0.69}}}, "structure": {"cell": {"a": 12.019, "b": 4.02, "c": 12.519, "beta": 112.19}, "sites": [["La", "2e", 0.0434, 0.25, 0.3716], ["La", "2e", 0.2532, 0.25, 0.7992], ["La", "2e", 0.4214, 0.25, 0.5767], ["La", "2e", 0.4322, 0.25, 0.0999], ["La", "2e", 0.7392, 0.25, 0.7356], ["La", "2e", 0.914, 0.25, 0.0638], ["Co", "2e", 0.0001, 0.25, 0.7862], ["Co", "2e", 0.4086, 0.25, 0.3371], ["Co", "2e", 0.6686, 0.25, 0.0452], ["Ag", "2e", 0.7935, 0.25, 0.4253]], "relaxed_in": "r²SCAN", "starting_structure": "a calculated one from the Alexandria database"}, "ground_state": {"method": "r²SCAN", "program": "dft", "energy_above_hull_meV_per_atom": 98, "magnetic_order": "none"}, "notes_on_the_results": {"notes": ["By Löwdin's projections, Co1's d orbitals hold 8.01 electrons, and dxy + dx²−y² − (dxz + dyz)/2 − dz² is 0.00, with z along the axis of Vzz; Co2's d orbitals hold 8.02 electrons, and dxy + dx²−y² − (dxz + dyz)/2 − dz² is +0.02, with z along the axis of Vzz; Co3's d orbitals hold 8.03 electrons, and dxy + dx²−y² − (dxz + dyz)/2 − dz² is 0.00, with z along the axis of Vzz. These counts move charge from anions to cations, so they compare only between sites with like neighbours, and to about 0.03 electron. A positive imbalance makes Vzz more positive, but uneven p orbitals, which aren't counted, often outweigh it.", "At La1, La2, La3, La4, La5, La6 and Ag, a coarser mesh of k-points may change the gradient by up to a quarter, or by 0.04 × 10²¹ V/m² where it is small."]}, "run_times": {"this_property": ["r²SCAN single point with electric field gradients, 2 runs (20 atoms): 27 s (168 k-points) and 2.1 min (320 k-points) on 16 vCPUs.", "r²SCAN single point (20 atoms, 168 k-points): 45 s on 16 vCPUs (AMD EPYC).", "Together these used 53 vCPU-minutes."]}}